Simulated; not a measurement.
{"material": "4 layers of WS₂, stacked as AbA BaB AcA CaC", "series": ["4 layers of WS₂: the stacking changes"], "method": "Plane-wave PAW DFT in VASP, with static nuclei and a dipole correction, for a free-standing stack. It's relaxed in r²SCAN+rVV10 at 380 eV and 12×12 k-points, and again in each of rev-vdW-DF2, optB86b-vdW and LDA, on that method's own lattice. The lattice is the lone layer's. HSE06-D3(BJ) gives single points on the r²SCAN+rVV10 structures, at 350 eV and 6×6 k-points. Levels are generalised Kohn–Sham ones, on the mesh and the lines of symmetry, or for HSE06 on its mesh and at the main method's edges and valleys. Spin–orbit coupling is left out unless it's named, and starts with spin were tried in r²SCAN+rVV10. Each layer's type of structure is assumed, and it may never have been made in that form. The stacking is chosen, and keeps its threefold symmetry. It needn't be the lowest. The FFT grids are set by hand, so that compared runs share them, and VASP warns wherever one is under its accurate size.", "definitions": "A stacking's letters are its planes' sites from the bottom, with capitals for the anions and a space between layers. Two layers are parallel if the sites run the same way from the first plane of each to its second. The binding energy is against the layers alone on the same lattice, per area of one interface, and a spacing is between the facing planes of atoms. The potential's step is the electrostatic potential in the vacuum above less that below, and so is positive where the dipole points up. An electron's vacuum level is that much higher below than above. The polarisation is the dipole per area, which is ε₀ times the step. The moved electrons are those that cross the middle of a gap as the layers are put together.", "known_errors": ["Against measurements, r²SCAN+rVV10's mean absolute error, as a share of their mean, is 16% for the steps of BN's and four dichalcogenides' parallel stacks of 2 to 6 layers (chiefly Wang et al., arXiv:2108.07659, and Cao et al., arXiv:2407.20303; 14 values, mostly too low; 18% in changes between like cases, with 13 of 16 the right way; mark met); 0.3% for hexagonal layers' lattice constants, against their bulk crystals' (11 values, mostly too high; 2.2% in changes between like cases, with 53 of 53 the right way; mark met); 1.6% for the distances between layers' middles, against their bulk crystals' (13 values, mostly too high; 3.4% in changes between like cases, with 67 of 67 the right way; mark met). The marks are our own, and were set beforehand.", "r²SCAN+rVV10's steps are 10% off measured ones in bilayers and 20% in thicker stacks, for BN and dichalcogenides. It puts MoS₂'s above those of WS₂, MoSe₂ and WSe₂, where the one study of all four puts it lowest.", "The LDA has no long-range dispersion. Its binding energies in an early sample of bilayers differ from r²SCAN+rVV10's by 34% (144 cases, mostly below, and 50% at worst).", "Band edges and gaps weren't checked against measurements. These methods' gaps, HSE06's included, are usually under a free layer's quasiparticle gap."], "layers": [{"layer": "WS₂", "structure": "trigonal prismatic (H)", "r²SCAN+rVV10": {"own_lattice_constant_A": 3.173, "strain_percent": 0.0, "size_of_its_own_step_V": 0.0}}], "each_layer_against_the_one_below": ["antiparallel", "parallel", "antiparallel"], "lattice_constant_A": {"r²SCAN+rVV10": 3.173, "rev-vdW-DF2": 3.17, "optB86b-vdW": 3.168, "LDA": 3.131}, "binding_energy_meV_per_A2": {"r²SCAN+rVV10": 22.48, "LDA": 12.49}, "spacings_from_the_bottom_A": {"r²SCAN+rVV10": [3.133, 3.124, 3.133], "rev-vdW-DF2": [3.056, 3.05, 3.056], "optB86b-vdW": [3.073, 3.063, 3.073], "LDA": [2.945, 2.944, 2.944]}, "potential's_step_mV": {"r²SCAN+rVV10": -54.8, "rev-vdW-DF2": -61.3, "optB86b-vdW": -58.0, "LDA": -78.6, "HSE06-D3(BJ)": -49.3}, "methods_agree_on_its_sign": "yes", "polarisation_pC_per_m": {"r²SCAN+rVV10": -0.485, "rev-vdW-DF2": -0.543, "optB86b-vdW": -0.514, "LDA": -0.696, "HSE06-D3(BJ)": -0.437}, "rise_of_the_mean_potential_at_the_atoms_from_each_layer_to_the_next_mV": {"r²SCAN+rVV10": [7.1, -54.4, -7.5], "rev-vdW-DF2": [8.3, -60.7, -8.8], "rev-vdW-DF2 with spin–orbit coupling": [8.3, -60.1, -9.1], "optB86b-vdW": [7.4, -57.4, -7.9], "LDA": [12.2, -77.8, -13.0], "HSE06": [6.1, -48.9, -6.5]}, "electrons_moved_up_across_each_gap_1e12_per_cm2": {"r²SCAN+rVV10": [-0.09, 1.68, 0.05]}, "gap_eV": {"r²SCAN+rVV10": 1.284, "rev-vdW-DF2": 1.105, "rev-vdW-DF2 with spin–orbit coupling": 1.014, "optB86b-vdW": 1.136, "LDA": 0.982, "HSE06": 1.727}, "valence_and_conduction_edges_against_the_vacuum_above_eV": {"r²SCAN+rVV10": [-5.377, -4.093], "rev-vdW-DF2": [-5.414, -4.309], "rev-vdW-DF2 with spin–orbit coupling": [-5.408, -4.394], "optB86b-vdW": [-5.382, -4.246], "LDA": [-5.344, -4.362], "HSE06": [-5.581, -3.854]}, "their_places": {"r²SCAN+rVV10": ["Γ, with 7%, 34%, 46% and 14% on the layers from the bottom", "0.53 of the way from Γ to K, with 23%, 43%, 25% and 10% on the layers from the bottom"], "rev-vdW-DF2 with spin–orbit coupling": ["Γ, with 6%, 33%, 47% and 14% on the layers from the bottom", "0.53 of the way from Γ to K, with 12%, 52%, 30% and 6% on the layers from the bottom"], "HSE06": ["Γ, with 7%, 34%, 45% and 13% on the layers from the bottom", "K, with 0%, 100%, 0% and 0% on the layers from the bottom"]}, "r²SCAN+rVV10_structure": {"cell_A": [[2.7482, -1.5867, 0.0], [2.7482, 1.5867, 0.0], [0.0, 0.0, 37.0]], "fractional_positions": {"S": "0.0000 0.0000 0.2039; 0.0000 0.0000 0.2885; 0.3333 0.3333 0.3732; 0.3333 0.3333 0.4578; 0.0000 0.0000 0.5422; 0.0000 0.0000 0.6268; 0.6667 0.6667 0.7115; 0.6667 0.6667 0.7961", "W": "0.3333 0.3333 0.2462; 0.0000 0.0000 0.4155; 0.6667 0.6667 0.5845; 0.0000 0.0000 0.7538"}}, "run_times": ["r²SCAN+rVV10 relaxation in VASP, 3 runs (3 atoms): 62 to 145 s each on 8 vCPUs (AMD EPYC).", "r²SCAN+rVV10 relaxation in VASP (12 atoms): 680 s on 16 vCPUs (AMD EPYC).", "r²SCAN+rVV10 single point and bands in VASP (12 atoms): 308 s on 32 vCPUs (AMD EPYC).", "rev-vdW-DF2 relaxation in VASP, 3 runs (3 to 12 atoms): 58 to 232 s each on 8 vCPUs (AMD EPYC).", "rev-vdW-DF2 single point and bands in VASP (12 atoms): 138 s on 16 vCPUs (AMD EPYC).", "rev-vdW-DF2 single point and bands with spin–orbit coupling in VASP (12 atoms): 783 s on 32 vCPUs (AMD EPYC).", "optB86b-vdW relaxation in VASP, 3 runs (3 to 12 atoms): 50 to 383 s each on 8 vCPUs (AMD EPYC).", "optB86b-vdW single point and bands in VASP (12 atoms): 208 s on 16 vCPUs (AMD EPYC).", "LDA relaxation in VASP, 3 runs (3 to 12 atoms): 27 to 387 s each on 8 vCPUs (AMD EPYC).", "LDA single point and bands in VASP (12 atoms): 103 s on 16 vCPUs (Intel Xeon).", "r²SCAN+rVV10 single points with spin in VASP (12 atoms): 863 s on 16 vCPUs (AMD EPYC).", "r²SCAN+rVV10 single points of the layers, together and alone, in VASP (12 atoms): 395 s on 16 vCPUs (AMD EPYC).", "HSE06-D3(BJ) single point in VASP (12 atoms): 1,269 s on 32 vCPUs (AMD EPYC)."]}